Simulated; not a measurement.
{"formula": "K2TiF6", "space_group": "P-3m1", "property": "Raman spectrum", "method": {"name": "harmonic modes at Γ, from force constants, Born charges and Raman tensors by perturbation theory in r²SCAN, with Placzek's formula for a powder's areas at 532 nm and 300 K, off resonance", "program": "The DFT code, with our own scripts for the modes, their symmetries and their areas", "known_error": "In our tests on 40 insulators, half of 110 measured Raman lines were met within 1.4%, and nine in ten within 7%; the line of largest area was the one that is measured strongest in 8 of 10 crystals (whose spectra we took from memory), and no efficiency was set against a measured one."}, "notes": ["Strongest means of largest area. Widths aren't calculated, and a narrow line may stand taller.", "Only a few kinds of bond are examined in naming a mode's motion, so it may also stretch others.", "The remaining notes are on the crystal's structure and ground state.", "The gap of a halide in r²SCAN is typically 25 to 35% too narrow, by our tests."], "values": {"lines_allowed_by_symmetry": 7, "strongest_line_cm-1": 605, "strongest_line_percent_of_area": 42, "strongest_line_efficiency_1e-9_per_cm_per_sr": 53, "total_efficiency_1e-9_per_cm_per_sr": 130, "lines": [{"frequency_cm-1": 85, "symmetry": "Eg", "area_percent_of_strongest": 23, "kinetic_energy_and_motion": "F 98%; turns TiF₆ groups"}, {"frequency_cm-1": 106, "symmetry": "A1g", "area_percent_of_strongest": 7, "kinetic_energy_and_motion": "K 100%"}, {"frequency_cm-1": 131, "symmetry": "Eg", "area_percent_of_strongest": 15, "kinetic_energy_and_motion": "K 98%"}, {"frequency_cm-1": 286, "symmetry": "Eg", "area_percent_of_strongest": 59, "kinetic_energy_and_motion": "F 100%; bends TiF₆ groups"}, {"frequency_cm-1": 297, "symmetry": "A1g", "area_percent_of_strongest": 28, "kinetic_energy_and_motion": "F 100%; bends TiF₆ groups"}, {"frequency_cm-1": 467, "symmetry": "Eg", "area_percent_of_strongest": 6, "kinetic_energy_and_motion": "F 100%; stretches Ti–F antisymmetrically"}, {"frequency_cm-1": 605, "symmetry": "A1g", "area_percent_of_strongest": 100, "kinetic_energy_and_motion": "F 100%; stretches Ti–F symmetrically"}], "optical_modes_by_where_symmetry_allows_them": {"Raman": "3A1g + 4Eg", "infrared": "3A2u + 4Eu", "neither Raman nor infrared": "A1u + A2g"}, "mean_electronic_permittivity": 2.24}, "structure": {"cell": {"a": 5.7, "c": 4.603}, "sites": [["K", "2d", "1/3", "2/3", 0.2998], ["Ti", "1a", 0, 0, 0], ["F", "6i", 0.1576, 0.8424, 0.7735]], "relaxed_in": "r²SCAN", "starting_structure": "a measured one from the Crystallography Open Database"}, "measured": ["The measured highest Raman-active phonon that isn't an LO mode is 614 cm⁻¹, at room temperature, by Raman spectroscopy (Parker et al., Inorganic Chemistry, 2022).", "A measured frequency includes anharmonicity, which a harmonic one leaves out, and a mode that the measurement doesn't see can lie higher."], "ground_state": {"method": "r²SCAN", "program": "dft", "energy_above_hull_meV_per_atom": 0, "magnetic_order": "none"}, "notes_on_the_results": {"notes": ["In the vibration at 605 cm⁻¹, with the largest move of an atom taken as 0.1 Å, the first-order changes of length include +0.10 Å for Ti–F (1.87 Å long) and −0.10 to 0.00 Å for K–F (2.79 to 2.98 Å long, and changing most at 2.79).", "A separate calculation of its harmonic spectrum, by frozen waves, found no imaginary mode at its own wavevectors."]}, "run_times": {"this_property": ["r²SCAN DFPT Γ-point phonons, permittivity and Born charges with their ground state (9 atoms, 80 k-points, further k-points of its own for the field's response): 14 s on 16 vCPUs (AMD EPYC).", "r²SCAN DFPT Raman tensors and χ⁽²⁾ with their ground state (9 atoms, 36 k-points, further k-points of its own for the field's response): 10 s on 16 vCPUs (Intel Xeon).", "Together these used 6.4 vCPU-minutes."]}}